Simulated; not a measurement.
{"subject": "Diffusion of one Ti adatom on bare InAs(110)", "series": ["Adatoms on bare InAs(110), in which the adatom changes", "Ti adatoms on bare faces of compounds and semiconductors, in which the substrate changes"], "substrate": "The cell has In₃₀As₃₀ and one adatom, in 12.90 × 12.16 Å at 90°, and is 24.6 Å high. The slab was cut from the bulk crystal, with 5 atomic layers and a bare, relaxed back. The lowest 2 are held. Its lattice constants are r²SCAN+rVV10's. The clean slab was relaxed in each semilocal method, also from one random shake, which found nothing lower by over 0.02 eV.", "method": {"r²SCAN+rVV10": "Plane-wave PAW in the DFT code, with a cutoff of 450 eV (the middle of a smooth one), 2 × 2 k-points shifted off Γ, Gaussian smearing of 0.01 eV extrapolated to zero, and a dipole correction. Spin is collinear, with a free moment. Each site and saddle is converged to 0.03 eV/Å on DFT's own forces, and each saddle's DFT curvature along its path is negative or nearly zero, unless a doubt says otherwise. Forces had an SCF tolerance of 1e-6 eV an atom, which is looser than the default. Each energy had the default, and the program's search for lower electronic states.", "rev-vdW-DF2": "Converged in the same way in the same cell, with a cutoff of 420 eV. Its points began at r²SCAN+rVV10's, and it had no search of its own for other sites or paths.", "PBEsol": "Converged in the same way in the same cell, with a cutoff of 420 eV. Its points began at r²SCAN+rVV10's, and it had no search of its own for other sites or paths.", "HSE06+D3(BJ)": "Single points on r²SCAN+rVV10's structures, at 420 eV, with the search for lower electronic states. D3 has its published weights, under which its coefficients can jump along a path, so the barriers are HSE06's without it. Only each route's highest saddle was repeated.", "search": "The learned potential PET-MAD-S v1.6.0 and then PET-OMat-S v1.0.0, corrected to this case's 39 r²SCAN+rVV10 points, proposed the structures. From 16 unlike places it found 1 site and traced 2 paths between sites. Exchange with the surface's atoms isn't covered. Every energy here is DFT's, but which sites a saddle joins, and the stability of each point in other directions, rest on that corrected potential. One more round let routes stop at minima beneath the surface that lie above the lowest site, and gave no clearly lower route on the corrected potential.", "left_out": "The energies have no zero-point or thermal part, and no spin–orbit coupling. The cell is neutral, and the surface has no defects but those named."}, "known_errors": ["Against 87 measured barriers on flat faces, mostly of metals, r²SCAN+rVV10's median error is 26% (0.08 eV), more often too high than too low, which misses our mark of 20%. Between cases that share an adatom or a substrate and differ by over 0.1 eV, it has the right order in 169 of 186 pairs, with a mean error of 47% of the mean difference. The measurements have errors too, and those of different laboratories sometimes differ severalfold. Only 9 of them aren't on metals (Ge(001), Si(001), TiO2(110), graphene), and there the median error is 31% (0.09 eV), or 26% in PBEsol.", "Against 26 measured adsorption energies of metal atoms, nearly all on metals, r²SCAN+rVV10's median error is 26% (0.53 eV; always guessing the measured median gives 15%), and it binds too strongly in 21. That misses our mark of 10%.", "A harder search from other starts, begun on another potential, was made for 19 random cases of this sort (4 slower ones, on the less symmetric faces above all, had not ended, and may do worse). It changed 1 of 18 barriers by over 0.03 eV (+0.12 eV), and 3 more had a value in only one of the searches. Rearranged structures are only met by chance, and it met one over 0.1 eV below the usual search's lowest in 4 of those cases. In one its lowest site was 0.1 eV (3%) lower.", "Thicker or wider slabs of this sort weren't tried with an adatom."], "meanings": "An adsorption energy is from the clean slab and the free atom, and is negative where the atom binds. A barrier for hopping is the highest saddle on the lowest route that was found from the adatom's lowest site to a copy of it, less that site's energy. A structure counts as rearranged, and not as a site, if an atom of the slab has left its place, or if the adatom lies over 2 Å below where it would touch the slab from above (by covalent radii).", "doubts": ["Some of these results are doubtful; see the notes after them."], "energies_eV": {"barrier for hopping, in the easiest direction": {"r²SCAN+rVV10": 1.478, "rev-vdW-DF2": 1.805, "PBEsol": 1.85, "HSE06": 1.28}, "adsorption energy": {"r²SCAN+rVV10": -3.468, "rev-vdW-DF2": -4.008, "PBEsol": -4.221, "HSE06+D3(BJ)": -3.388}, "adsorption energy in the rearranged structure": {"r²SCAN+rVV10": -3.966}}, "not_found": ["r²SCAN+rVV10 has no barrier for hopping in any other direction, as the paths that were tried lead down into a rearranged structure."], "agreement_between_methods": ["The barrier for hopping spans 0.570 eV among these 4 methods, or 36% of their mean size.", "The adsorption energy spans 0.833 eV among these 4 methods, or 22% of their mean size.", "They agree on the sign of each energy that more than one of them gives."], "routes_in_r²SCAN+rVV10": {"barrier for hopping, in the easiest direction": "The route runs across the [1-10] chains. On the corrected potential the route has 1 move, of 6.1 Å, and advances by (0.0, -6.1) Å."}, "sites_and_saddles_in_r²SCAN+rVV10": {"lowest site": {"nearest_neighbours_A": "2 As at 2.61, 1 As at 2.64, 1 In at 2.80, 1 In at 3.07, 2 In at 3.21", "height_over_the_clean_slab's_outermost_atom_A": -0.13, "most_displaced_atom_of_the_slab": "In, by 0.93 Å, with its neighbours 2 As at 2.72, 1 Ti at 2.80 Å", "adatom's_Bader_charge_e": 1.15, "adatom's_Hirshfeld_moment_muB": 1.54, "cell's_moment_muB": 2.0, "highest_filled_and_lowest_empty_level_at_the_sampled_k_points_from_the_vacuum_eV": {"r²SCAN+rVV10": [-4.31, -3.77], "HSE06+D3(BJ)": [-4.66, -3.59]}, "atoms_around_the_adatom_A": "Ti 0.00 0.00 0.00; As -2.09 -1.57 0.03; As 2.09 -1.57 0.03; As 0.00 1.29 -2.30; In 0.00 2.79 0.24; In 0.00 -2.99 -0.71; In 2.14 -0.25 -2.39; In -2.14 -0.25 -2.39"}, "saddle of the hop in the easiest direction": {"energy_over_the_lowest_site_eV": 1.478, "nearest_neighbours_A": "1 As at 2.43, 1 In at 2.73", "height_over_the_clean_slab's_outermost_atom_A": 1.85, "most_displaced_atom_of_the_slab": "In, by 0.79 Å", "adatom's_Bader_charge_e": 0.81, "adatom's_Hirshfeld_moment_muB": 2.21, "cell's_moment_muB": 2.0, "highest_filled_and_lowest_empty_level_at_the_sampled_k_points_from_the_vacuum_eV": {"r²SCAN+rVV10": [-4.25, -3.09], "HSE06+D3(BJ)": [-4.31, -2.85]}, "adatom's_rough_share_of_the_motion_along_the_path": 0.9, "atoms_around_the_adatom_A": "Ti 0.00 0.00 0.00; As 0.94 0.72 -2.11; In -1.40 -1.10 -2.07; As -3.35 0.74 -1.84; In 3.18 -0.53 -2.57; In 0.87 2.19 -4.31"}, "rearranged structure": {"energy_over_the_lowest_site_eV": -0.497, "nearest_neighbours_A": "2 As at 2.55, 1 As at 2.59, 1 In at 3.02", "height_over_the_clean_slab's_outermost_atom_A": -0.54, "most_displaced_atom_of_the_slab": "In, by 3.14 Å, with its neighbours 1 Ti at 3.02, 1 As at 3.05, 1 As at 3.06 Å", "adatom's_Bader_charge_e": 1.24, "adatom's_Hirshfeld_moment_muB": 1.46, "cell's_moment_muB": 2.0, "highest_filled_and_lowest_empty_level_at_the_sampled_k_points_from_the_vacuum_eV": {"r²SCAN+rVV10": [-4.36, -3.64]}, "atoms_around_the_adatom_A": "Ti 0.00 0.00 0.00; As -2.13 1.26 0.58; As 2.13 1.26 0.58; As 0.00 -1.83 -1.83; In 0.00 -2.70 1.34; In -2.12 2.51 -1.74; In 2.13 2.51 -1.74; In 0.00 -0.39 -4.03"}}, "clean_surface": {"band_edges_on_a_Γ_centred_2x2_mesh_from_the_vacuum_eV": {"r²SCAN+rVV10": [-5.1, -4.14], "HSE06+D3(BJ)": [-5.23, -3.97]}, "the_same_at_the_k_points_of_the_adatom's_runs,_which_can_miss_the_edges": {"r²SCAN+rVV10": [-5.4, -3.71], "HSE06+D3(BJ)": [-5.54, -3.54]}}, "free_atom": {"moment_muB": {"r²SCAN+rVV10": 4.0, "rev-vdW-DF2": 3.5, "PBEsol": 4.0, "HSE06+D3(BJ)": 2.0}, "note": "Each is that method's lowest state, while the real atom has 2 unpaired electrons (by ASE's table)."}, "notes_on_the_results": {"doubts": ["The search met a structure in which the atom has gone beneath the surface, or displaced or reacted with its atoms, and which is 0.50 eV lower in r²SCAN+rVV10. So any barriers are those of a metastable adatom, and the barrier to that structure, which wasn't calculated, may be lower.", "In r²SCAN+rVV10 a path between sites that is lower than the hop leads down into a rearranged structure, on the corrected potential. It wasn't counted as a hop, so the atom may well sink or react before it hops, and no rates are given.", "At the lowest site the atom lies within the top layers, with six or more of their atoms around it, so it is no ordinary adatom.", "The methods give the adatom unlike spins at its lowest site, with 1.5 μB in r²SCAN+rVV10, 0.4 μB in rev-vdW-DF2, 1.0 μB in PBEsol and 1.6 μB in HSE06+D3(BJ)."]}, "run_times": ["r²SCAN+rVV10 relaxation of a clean slab (60 atoms): 108 s on 16 vCPUs (AMD EPYC).", "search for sites and paths on the learned potential PET-MAD-S v1.6.0 (61 atoms): 437 s on 8 vCPUs (AMD EPYC).", "r²SCAN+rVV10 single points that steer the search in the DFT code, 10 runs (61 atoms): 255 to 850 s each on 16 vCPUs (AMD EPYC, AMD EPYC 9755, Intel Xeon, Intel Xeon 6975P-C).", "search for sites and paths on the learned potential PET-OMat-S v1.0.0, corrected to the DFT points so far, 5 runs (61 atoms): 150 to 359 s each on 8 vCPUs (AMD EPYC, Intel Xeon).", "r²SCAN+rVV10 points that settle a minimum, and its search for lower states, in the DFT code, 3 runs (61 atoms): 521 to 1,848 s each on 16 vCPUs (AMD EPYC, Intel Xeon).", "r²SCAN+rVV10 points that settle a saddle, and its search for lower states, in the DFT code, 2 runs (61 atoms): 696 to 897 s each on 16 vCPUs (Intel Xeon).", "r²SCAN+rVV10 single point of a clean slab, with the search for lower states, in the DFT code (60 atoms): 151 s on 16 vCPUs (AMD EPYC).", "r²SCAN+rVV10 states of a free atom in the DFT code (1 atoms): 146 s on 8 vCPUs (AMD EPYC).", "r²SCAN+rVV10 single point of a clean slab, for its band edges, in the DFT code (60 atoms): 16 s on one H200.", "r²SCAN+rVV10 single points for the adatom's vibrations in the DFT code, 2 runs (61 atoms): 341 to 1,594 s each on 16 vCPUs (AMD EPYC, Intel Xeon).", "rev-vdW-DF2 relaxation of a clean slab, 2 runs (60 atoms): 60 to 90 s each on 16 vCPUs (AMD EPYC).", "rev-vdW-DF2 single point of a clean slab, with the search for lower states, in the DFT code (60 atoms): 99 s on 16 vCPUs (AMD EPYC).", "rev-vdW-DF2 states of a free atom in the DFT code (1 atoms): 72 s on 8 vCPUs (AMD EPYC).", "rev-vdW-DF2 points that settle a minimum, and its search for lower states, in the DFT code (61 atoms): 662 s on 16 vCPUs (AMD EPYC).", "rev-vdW-DF2 points that settle a saddle, and its search for lower states, in the DFT code (61 atoms): 531 s on 16 vCPUs (AMD EPYC).", "PBEsol relaxation of a clean slab, 2 runs (60 atoms): 11 to 75 s each on 16 vCPUs (AMD EPYC).", "PBEsol single point of a clean slab, with the search for lower states, in the DFT code (60 atoms): 97 s on 16 vCPUs (AMD EPYC).", "PBEsol states of a free atom in the DFT code (1 atoms): 24 s on 8 vCPUs (AMD EPYC).", "PBEsol points that settle a minimum, and its search for lower states, in the DFT code (61 atoms): 340 s on 16 vCPUs (AMD EPYC).", "PBEsol points that settle a saddle, and its search for lower states, in the DFT code (61 atoms): 346 s on 16 vCPUs (Intel Xeon).", "HSE06+D3(BJ) single point of a clean slab, with the search for lower states, in the DFT code (60 atoms): 39 s on one H200.", "HSE06+D3(BJ) states of a free atom in the DFT code (1 atoms): 34 s on 8 vCPUs (AMD EPYC).", "HSE06+D3(BJ) single point of a clean slab, for its band edges, in the DFT code (60 atoms): 11 s on one H200.", "HSE06+D3(BJ) single points, with the search for lower states, in the DFT code (61 atoms): 121 s on one H100."]}